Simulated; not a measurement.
{"formula": "SrCaGa2Sn2", "space_group": "P6_3/mmc", "property": "orbital make-up of the electronic states", "method": {"name": "r²SCAN, with Löwdin's projections of the states", "program": "our DFT code", "known_error": "In our tests on 61 crystals, our DFT code and VASP agreed within 0.05 eV on a centre and 1 point on a share nine times in ten, but another choice of orbitals often changes a share by 10 to 60% of itself, and typically moves a centre by 0.1 eV, or by 0.3 for an early metal's d and 0.7 for a metal's p."}, "notes": ["Our DFT code projects the states on free atoms' orbitals, made orthogonal by Löwdin's method, and our own script averages over energy, so counts and shares are approximate.", "A shell's centre is the mean energy of the middle 80% of its filled states, over all its element's atoms, and its marks are the means around their 10% and 90% points. Its count includes its share of the bonds, so a formally empty shell has one too.", "Energies are from the Fermi level, and states are counted down to −17 eV. A shell may have gaps between its marks, so its centre is a mean and needn't be a level. Weight in a distant band can pull a mark far out, and the centre too.", "Densities of states are of both spins, and are converged to about 5%, except beside narrow peaks and in dips. Those at the Fermi level are averaged over about 0.1 eV, so beside a steep edge they take in its tail.", "The rest of the states lies in shells that aren't named, such as most elements' outer s, or in no orbital, as between the atoms. Most metals' empty p shells aren't projected on, so their neighbours' counts and shares take in part of that weight.", "The empty d shells of Sr and Ca are projected on for the shares, and not for the counts.", "The d shells of Sr and Ca are wide enough to take in part of the neighbours' states, so their weight at the Fermi level can be too high.", "These states are calculated without spin–orbit coupling, which would split Sn 5p."], "structure": {"cell": {"a": 4.511, "c": 18.323}, "sites": [["Sr", "2a", 0, 0, 0], ["Ca", "2b", 0, 0, 0.25], ["Ga", "4f", "1/3", "2/3", 0.1703], ["Sn", "4f", "1/3", "2/3", 0.6207]], "relaxed_in": "r²SCAN", "starting_structure": "a calculated one from the Open Quantum Materials Database"}, "values": {"filled_shells": {"Ga 4s": {"electrons_per_atom": 1.2, "centre_eV": -7.17, "lower_mark_eV": -9.7, "upper_mark_eV": -3.6}, "Ga 4p": {"electrons_per_atom": 2.4, "centre_eV": -3.53, "lower_mark_eV": -8.2, "upper_mark_eV": -1.5}, "Sn 5s": {"electrons_per_atom": 1.4, "centre_eV": -7.9, "lower_mark_eV": -9.8, "upper_mark_eV": -4.1}, "Sn 5p": {"electrons_per_atom": 3.3, "centre_eV": -2.76, "lower_mark_eV": -6.4, "upper_mark_eV": -1.3}}, "states_at_the_fermi_level_per_eV_per_atom": 0.093, "mean_states_per_eV_per_atom_in_ranges_from_the_fermi_level": {"−1.5 to 0 eV": 0.16, "−0.3 to 0 eV": 0.05, "0 to 0.3 eV": 0.19, "0 to 1.5 eV": 0.5}, "shares_at_the_fermi_level_percent": {"Sr 4d": 25, "Sn 5p": 20, "Ga 4p": 14, "Ga 4s": 14, "Ca 3d": 11, "Sn 5s": 4, "the rest": 11}, "states_at_the_fermi_level_per_eV_per_atom_of_its_element": {"Sr 4d": 0.14, "Ca 3d": 0.063, "Ga 4s": 0.039, "Ga 4p": 0.039, "Sn 5s": 0.012, "Sn 5p": 0.057}}, "ground_state": {"method": "r²SCAN", "program": "our DFT code", "energy_above_hull_meV_per_atom": 0, "magnetic_order": "none"}, "notes_on_the_results": {"notes": ["Within 1.5 eV of the Fermi level the density of states, per eV and atom and averaged over about 0.1 eV, is highest (0.71) at the upper end of that range. Within 1.5 eV of the Fermi level it is lowest (0.043) at −0.20 eV."]}, "run_times": {"this_property": ["Our DFT code, r²SCAN single point with density of states, 2 runs (12 atoms, 243 k-points, 1,156-point k-mesh for the density of states): 19 to 23 s each on 16 vCPUs (AMD EPYC).", "Of these, the runs added for the analysis of the shells (methods run: r²SCAN) used 5.1 vCPU-minutes.", "Of these, the runs added for the analysis of the Fermi level (methods run: r²SCAN) used 6.1 vCPU-minutes.", "A calculation may also rest on runs that weren't added for it."]}}